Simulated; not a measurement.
{"formula": "Mg2NiO3", "space_group": "C2/m", "property": "phonon spectrum", "method": {"name": "harmonic phonons by finite displacements in r²SCAN+U", "program": "The DFT code for the forces and phonopy 4.13 for the interpolation, with our own scripts for the force constants and sums", "known_error": "In our tests of r²SCAN on magnetic insulators, mostly with a U, the highest optical frequency at Γ, without any longitudinal shift, was typically 1% from the measured one and at worst 35% (17 crystals), and the entropy, which lacks the spins' part, up to 22% too low (4)."}, "notes": ["The force constants are from frozen waves at 6 distinct wavevectors, on a superlattice that is at least 10 Å across.", "The LO–TO splitting is from Born charges and ε∞ found by perturbation theory with PBEsol+U, on the crystal as relaxed in PBEsol+U, with a U of 6.2 eV on Ni, so the longitudinal modes and the highest frequency are less sure than the rest.", "The optical frequencies at Γ are without the shift of the longitudinal modes.", "The sums over the modes are given whether or not the crystal survives to each temperature, and leave out anharmonicity, thermal expansion and the spins' part.", "An instability between the calculated wavevectors could be missed, as could a weak one to a uniform strain.", "The Debye temperature is that of a Debye spectrum with the same mean frequency, and can lie far from the usual one, which rests on the sound waves.", "The dispersion's lines are in the reciprocal axes of the conventional cell, and run from Γ up to the wave that doubles the primitive cell. A point with * is interpolated, which is least sure for the lowest branches, and can make a real mode imaginary. At ζ = 0 the longitudinal modes have their shift for that direction.", "Wavevectors q are in the reciprocal axes of the conventional cell. After ≡ comes the shortest equivalent one.", "The remaining notes are on the crystal's structure and ground state.", "In our tests on oxides of divalent Mn or Ni, the gap in r²SCAN with a U was mostly too narrow, by up to 1.8 eV.", "r²SCAN+U can choose the wrong magnetic order, or give one to a crystal that really has none."], "values": {"has_imaginary_modes": false, "highest_frequency_cm-1": 673, "optical_frequencies_at_gamma_cm-1": [216, 239, 242, 242, 249, 267, 281, 317, 325, 348, 367, 367, 390, 396, 397, 400, 401, 401, 405, 409, 413, 422, 425, 462, 469, 484, 488, 499, 506, 512, 528, 537, 575], "highest_longitudinal_frequency_at_gamma_cm-1": 666, "frequencies_at_zone_boundary_cm-1": {"q = (0, 0, 1/2)": [148, 148, 181, 182, 216, 222, 238, 250, 278, 307, 318, 320, 334, 340, 389, 389, 392, 394, 398, 400, 402, 404, 411, 412, 418, 420, 471, 479, 481, 487, 508, 516, 529, 536, 619, 673], "q = (1, 0, 0) ≡ (0, 1, 0)": [163, 176, 181, 191, 204, 231, 238, 251, 273, 284, 288, 313, 339, 346, 348, 364, 365, 372, 377, 392, 414, 415, 425, 425, 427, 447, 453, 460, 474, 494, 520, 530, 536, 575, 616, 638], "q = (1/2, 1/2, 0)": [170, 175, 184, 196, 204, 231, 254, 272, 276, 278, 314, 319, 340, 342, 350, 353, 389, 390, 407, 409, 410, 417, 422, 423, 426, 442, 447, 450, 460, 471, 526, 536, 540, 559, 608, 631], "q = (1/2, 1/2, 1/2)": [178, 185, 189, 205, 206, 222, 240, 254, 270, 273, 284, 297, 337, 356, 359, 364, 366, 372, 393, 398, 407, 411, 416, 420, 421, 447, 452, 454, 460, 488, 534, 543, 562, 574, 589, 613], "q = (1, 0, 1/2) ≡ (0, 1, 1/2)": [186, 196, 203, 203, 209, 217, 241, 265, 269, 279, 288, 316, 339, 346, 363, 384, 385, 393, 404, 405, 407, 414, 423, 426, 430, 440, 440, 446, 447, 451, 536, 554, 565, 569, 588, 588]}, "dispersion_cm-1": {"(ζ, 0, 0)": {"ζ = 0": [0, 0, 0, 216, 239, 242, 242, 249, 267, 281, 317, 325, 348, 367, 367, 396, 396, 397, 400, 401, 401, 409, 413, 416, 425, 462, 469, 484, 488, 499, 506, 512, 528, 537, 575, 661], "ζ = 1/2*": [159, 160, 200, 202, 209, 238, 245, 253, 275, 285, 311, 322, 331, 342, 352, 388, 390, 398, 401, 403, 412, 412, 413, 422, 426, 430, 440, 448, 478, 479, 520, 521, 546, 580, 581, 644], "ζ = 1": [163, 176, 181, 191, 204, 231, 238, 251, 273, 284, 288, 313, 339, 346, 348, 364, 365, 372, 377, 392, 414, 415, 425, 425, 427, 447, 453, 460, 474, 494, 520, 530, 536, 575, 616, 638]}, "(0, ζ, 0)": {"ζ = 0": [0, 0, 0, 216, 239, 242, 242, 249, 267, 281, 317, 325, 348, 367, 367, 390, 396, 397, 400, 401, 405, 408, 413, 422, 422, 462, 469, 484, 488, 499, 506, 512, 528, 537, 575, 660], "ζ = 1/2*": [90, 97, 150, 210, 226, 230, 246, 259, 267, 273, 319, 325, 331, 335, 367, 375, 378, 382, 388, 401, 405, 410, 411, 438, 446, 454, 455, 472, 477, 492, 498, 524, 554, 566, 576, 654], "ζ = 1": [163, 176, 181, 191, 204, 231, 238, 251, 273, 284, 288, 313, 339, 346, 348, 364, 365, 372, 377, 392, 414, 415, 425, 425, 427, 447, 453, 460, 474, 494, 520, 530, 536, 575, 616, 638]}, "(0, 0, ζ)": {"ζ = 0": [0, 0, 0, 216, 239, 242, 242, 249, 268, 281, 317, 325, 349, 367, 367, 396, 396, 397, 401, 401, 404, 409, 413, 419, 425, 462, 469, 481, 488, 498, 506, 512, 528, 537, 575, 666], "ζ = 1/4*": [83, 86, 144, 216, 222, 223, 242, 243, 275, 293, 295, 336, 338, 375, 378, 391, 396, 398, 399, 402, 404, 407, 415, 418, 420, 433, 469, 471, 484, 491, 509, 513, 531, 537, 601, 670], "ζ = 1/2": [148, 148, 181, 182, 216, 222, 238, 250, 278, 307, 318, 320, 334, 340, 389, 389, 392, 394, 398, 400, 402, 404, 411, 412, 418, 420, 471, 479, 481, 487, 508, 516, 529, 536, 619, 673]}}, "density_of_states": {"bin_width_cm-1": 40, "percent_of_modes": [0, 0, 1, 2, 5, 9, 9, 7, 6, 15, 17, 11, 3, 6, 5, 3, 1]}, "mean_frequency_cm-1": 377, "mean_frequency_by_element_cm-1": {"Mg": 349, "Ni": 230, "O": 444}, "debye_temperature_of_the_mean_frequency_K": 723, "widest_gap_cm-1": 0, "zero_point_energy_meV_per_atom": 70.1, "vibrational_free_energy_meV_per_atom": {"50 K": 70, "100 K": 70, "200 K": 64, "298 K": 52, "600 K": -20, "1000 K": -172}, "vibrational_entropy_J_per_K_mol_atoms": {"50 K": 0.2, "100 K": 1.9, "200 K": 8.4, "298 K": 15.1, "600 K": 30.0, "1000 K": 42.2}, "isochoric_heat_capacity_J_per_K_mol_atoms": {"50 K": 0.8, "100 K": 5.0, "200 K": 14.2, "298 K": 18.9, "600 K": 23.2, "1000 K": 24.3}, "isochoric_specific_heat_at_298_K_J_per_g_K": 0.729, "mean_on_site_force_constant_N_per_m": {"Mg": 189, "Ni": 206, "O": 195}, "rms_displacement_along_one_axis_at_298_K_Å": {"Mg": 0.063, "Ni": 0.059, "O": 0.064}, "rms_displacement_along_one_axis_at_0_K_Å": {"Mg": 0.047, "Ni": 0.037, "O": 0.051}, "rms_displacement_by_axis_at_298_K_Å": {"Mg": {"a": 0.063, "b": 0.063, "c": 0.064}, "Ni": {"a": 0.059, "b": 0.059, "c": 0.059}, "O": {"a": 0.064, "b": 0.063, "c": 0.064}}}, "structure": {"cell": {"a": 5.144, "b": 8.91, "c": 5.127, "beta": 109.53}, "sites": [["Mg", "2a", 0, 0, 0], ["Mg", "2d", 0, 0.5, 0.5], ["Mg", "4g", 0, 0.3317, 0], ["Ni", "4h", 0, 0.1664, 0.5], ["O", "4i", 0.2524, 0, 0.7525], ["O", "8j", 0.25, 0.3341, 0.7524]], "relaxed_in": "r²SCAN+U (U = 2.4 eV on Ni)", "starting_structure": "a calculated one from the Alexandria database"}, "ground_state": {"method": "r²SCAN+U", "program": "dft", "energy_above_hull_meV_per_atom": 7, "magnetic_order": "antiferromagnetic"}, "notes_on_the_results": {"notes": ["The zone's boundary is listed only where a wave doubles the cell. The softest mode there has 75% of its kinetic energy on Ni, 15% on O and 10% on Mg, and moves the atoms mostly along b. Ni moves furthest.", "The spectrum has no gap wider than 6 cm⁻¹.", "The forces are those of its calculated antiferromagnetic order at 0 K."]}, "run_times": {"this_property": ["r²SCAN+U single point, 99 runs (spin-polarised): from 21 s (24 atoms, 64 k-points) to 75 s (48 atoms, 32 k-points) on 16 vCPUs, summing to 77 min.", "PBEsol+U single point (24 atoms, 45 k-points, spin-polarised): 21 s on 4 vCPUs (AMD EPYC).", "PBEsol+U single point (24 atoms, 196 k-points, spin-polarised): 15 s on 16 vCPUs (AMD EPYC).", "PBEsol+U relaxation (24 atoms, 45 k-points, spin-polarised, 5 steps): 11 s on 16 vCPUs (AMD EPYC).", "PBEsol+U single point with band energies, 3 runs (24 atoms, 196 k-points, spin-polarised): from 22 s (bands at 61 k-points) to 27 s (bands at 79 k-points) on 16 vCPUs (AMD EPYC), summing to 73 s.", "PBEsol+U DFPT permittivity and Born charges with their ground state (24 atoms, 45 k-points, 96-point k-mesh for the field's response in a reduced basis, spin-polarised): 3.7 min on 16 vCPUs (AMD EPYC).", "phonopy, phonon spectrum and thermal properties from given force constants (12 atoms): 5 s on 4 vCPUs (AMD EPYC).", "phonopy, phonon density of states from given force constants (12 atoms): 3 s on 4 vCPUs (AMD EPYC).", "phonopy, phonon dispersion from given force constants (12 atoms): 2 s on 4 vCPUs (AMD EPYC).", "Together these used 22 vCPU-hours."]}}